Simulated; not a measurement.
{"formula": "ZnInGaO4", "space_group": "Cmcm", "property": "Seebeck coefficient against doping and temperature", "of": {"carriers": "electrons"}, "method": {"name": "Boltzmann equation at a constant relaxation time, on HSE06's bands with spin–orbit coupling, as our own script fitted them to its levels and r²SCAN's", "program": "The DFT code and BoltzTraP2 26.3.1"}, "notes": ["BoltzTraP2 interpolated the bands from 191 k-points that symmetry leaves distinct, and misses further points near the edges by about 1 meV.", "Each mass is that of one parabolic band with as many electrons and the same conductivity or Seebeck coefficient.", "The values without an axis are for grains of all orientations side by side.", "While one sign of carrier conducts, the coefficient depends on how the relaxation time changes with energy, and not on its length. The second set of values has scattering in proportion to the density of states, which in doped crystals missed measurements by more, nearly always falling short, and sometimes had the wrong sign.", "The highest power factor is sought among the dopings of 10¹⁷ to 10²¹ per cm³ that give the coefficient the carriers' own sign, and leave the Fermi level within 0.5 eV of the gap.", "Doping only moves the Fermi level in the static crystal's bands, which is crude at 10²¹ per cm³. Phonon drag and polarons are left out, and whether the crystal can be so doped or so heated isn't calculated.", "The remaining notes are on the crystal's structure and ground state.", "The gap of an oxide of Zn, Cd, In or tetravalent Sn in r²SCAN is often half the real one."], "caution": "Some of these results are doubtful; see the notes after them.", "values": {"net_doping_per_cm3": [1e+18, 1e+19, 1e+20, 1e+21], "seebeck_coefficient_microvolt_per_K": {"300 K": [-312, -135, -35, null], "600 K": [-402, -212, -69, null], "900 K": [-456, -262, -100, null]}, "seebeck_coefficient_with_scattering_by_density_of_states_microvolt_per_K": {"300 K": [-263, -99, -19, null], "600 K": [-353, -168, -40, null], "900 K": [-405, -213, -62, null]}, "seebeck_coefficient_by_axis_microvolt_per_K": {"a": {"300 K": [-312, -135, -35, null], "600 K": [-402, -212, -68, null], "900 K": [-455, -261, -99, null]}, "b": {"300 K": [-313, -136, -35, null], "600 K": [-403, -212, -69, null], "900 K": [-456, -262, -100, null]}, "c": {"300 K": [-313, -136, -35, null], "600 K": [-403, -212, -69, null], "900 K": [-456, -262, -100, null]}}, "conductivity_over_relaxation_time_1e18_per_ohm_m_s": {"300 K": [0.11, 1.1, 10, null], "600 K": [0.11, 1.1, 10, null], "900 K": [0.11, 1.1, 9.8, null]}, "conductivity_over_relaxation_time_by_axis_1e18_per_ohm_m_s": {"a": {"300 K": [0.11, 1.1, 9.8, null], "600 K": [0.11, 1.1, 9.6, null], "900 K": [0.1, 1.0, 9.5, null]}, "b": {"300 K": [0.12, 1.1, 10, null], "600 K": [0.11, 1.1, 10, null], "900 K": [0.11, 1.1, 10, null]}, "c": {"300 K": [0.11, 1.1, 10, null], "600 K": [0.11, 1.1, 10, null], "900 K": [0.11, 1.1, 9.9, null]}}, "fermi_level_above_the_conduction_band_bottom_eV": {"300 K": [-0.02, 0.06, 0.3, null], "600 K": [-0.11, 0.03, 0.29, null], "900 K": [-0.22, -0.02, 0.28, null]}, "conductivity_mass_in_electron_masses": {"300 K": [0.25, 0.25, 0.28, null], "600 K": [0.26, 0.26, 0.28, null], "900 K": [0.26, 0.27, 0.29, null]}, "seebeck_mass_in_electron_masses": {"300 K": [0.24, 0.25, 0.25, null], "600 K": [0.25, 0.25, 0.25, null], "900 K": [0.25, 0.25, 0.26, null]}, "highest_power_factor_over_relaxation_time_1e10_W_per_m_K2_s": {"300 K": 2.0, "600 K": 5.7, "900 K": 10}, "doping_at_that_power_factor_per_cm3": {"300 K": 1e+19, "600 K": 3e+19, "900 K": 5e+19}, "seebeck_coefficient_at_that_power_factor_microvolt_per_K": {"300 K": -130, "600 K": -132, "900 K": -136}, "gap_of_these_bands_eV": 2.74}, "structure": {"cell": {"a": 5.797, "b": 8.96, "c": 6.419}, "sites": [["Zn", "4c", 0, 0.3383, 0.25], ["In", "4a", 0, 0, 0], ["Ga", "4c", 0, 0.6536, 0.25], ["O", "8f", 0, 0.2367, 0.5119], ["O", "8g", 0.2389, 0.5086, 0.25]], "relaxed_in": "r²SCAN", "starting_structure": "a calculated one from the Alexandria database"}, "ground_state": {"method": "r²SCAN", "program": "dft", "energy_above_hull_meV_per_atom": 62, "magnetic_order": "none"}, "notes_on_the_results": {"notes": ["The bands are r²SCAN's, corrected by a fit to HSE06's own levels at 38 k-points. Near the edges the fit misses a point that is left out of it by about 3 meV, on average.", "The bands have a gap of 2.74 eV, against a gap of 1.59 eV in r²SCAN with spin–orbit coupling.", "Within 0.3 eV of their bottom, the conduction bands have minima at Γ (one valley).", "A null Seebeck coefficient at one doping is where the Fermi level would lie over 0.5 eV beyond the gap, which wasn't calculated.", "The remaining notes are on the crystal's structure and ground state.", "Another structure of this formula, one from the Materials Project in space group R3m, lies 40 meV per atom below the crystal."], "on_the_method": {"known_error": "In our only tests with gaps over 1 eV in r²SCAN, on three oxides and TiCoSb, whose gaps reach 2.2 eV, it fell short of all 14 measured coefficients, typically by a third."}}, "run_times": {"this_property": ["r²SCAN+SOC single point with band energies, 5 runs (14 atoms, 60 k-points): from 11 s (bands at 52 k-points) to 22 s (bands at 73 k-points) on 16 vCPUs (AMD EPYC), summing to 74 s.", "Gaussian-process model of a hybrid's correction to the bands, 3 runs: 1 to 2 s each on 4 vCPUs, summing to 5 s.", "HSE06+SOC single point with band energies, 2 runs (14 atoms, 3×3×3 k-mesh, light settings): 1.8 min (bands at 18 k-points) and 1.8 min (bands at 12 k-points) on 16 vCPUs (AMD EPYC).", "BoltzTraP2, band interpolation and Boltzmann transport (14 atoms, 9 bands, 191 irreducible k-points): 5 s on 4 vCPUs (AMD EPYC).", "BoltzTraP2, band interpolation and search for valleys (14 atoms, 9 bands, 191 irreducible k-points): 3 s on 4 vCPUs (Intel Xeon).", "Together these used 77 vCPU-minutes."]}}